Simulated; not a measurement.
{"formula": "Nd2Mo4O15", "space_group": "P-1", "property": "electric field gradients and quadrupole couplings", "method": {"name": "r²SCAN", "program": "our DFT code", "known_error": "In our tests on 74 crystals, 83 quadrupole couplings of various elements lay typically 10% from the measured ones, and within 25% four times in five, though small ones can be far off."}, "notes": ["The gradients are for atoms at rest. Vzz is the tensor's principal value of largest size. A coupling is the size of eQVzz/h, for the isotope's tabulated quadrupole moment Q (Stone, IAEA, INDC(NDS)-0833, 2021). A site's number counts its element's sites in the structure's order.", "Any hyperfine field from the 4f moments of Nd is left out.", "The remaining notes are on the crystal's structure and ground state.", "A real form can lie above another if it is made at high pressure or temperature. DFT can also misrank two forms, as r²SCAN puts rutile above anatase, and hcp Co above bcc.", "Nd is calculated as trivalent, with its 4f electrons held in the core, so their moment and levels are left out. Its PAW file is pslibrary's, regenerated with an added f projector that was set by agreement with VASP.", "The gap in r²SCAN is usually too narrow, but the 4f levels that are left out, above all Pr's and Tb's, can really lie inside a wide gap, and make the real one narrower still."], "caution": "Some of these results are doubtful; see the notes after them.", "values": {"sites": {"Nd1": {"Vzz_1e21_V_per_m2": null}, "Nd2": {"Vzz_1e21_V_per_m2": null}, "Mo1": {"Vzz_1e21_V_per_m2": -7.54, "asymmetry": 0.38, "isotope": "95Mo", "quadrupole_coupling_size_MHz": 4.01, "highest_NQR_line_MHz": 1.17}, "Mo2": {"Vzz_1e21_V_per_m2": -3.19, "asymmetry": 0.45, "isotope": "95Mo", "quadrupole_coupling_size_MHz": 1.7, "highest_NQR_line_MHz": 0.491}, "Mo3": {"Vzz_1e21_V_per_m2": 3.15, "asymmetry": 0.65, "isotope": "95Mo", "quadrupole_coupling_size_MHz": 1.68, "highest_NQR_line_MHz": 0.47}, "Mo4": {"Vzz_1e21_V_per_m2": 7.7, "asymmetry": 0.3, "isotope": "95Mo", "quadrupole_coupling_size_MHz": 4.1, "highest_NQR_line_MHz": 1.21}, "O1": {"Vzz_1e21_V_per_m2": 3.17, "asymmetry": 0.75, "Vzz_axis": "towards a neighbouring Mo", "isotope": "17O", "quadrupole_coupling_size_MHz": 1.96, "highest_NQR_line_MHz": 0.541}, "O2": {"Vzz_1e21_V_per_m2": -2.97, "asymmetry": 0.82, "Vzz_axis": "at 85° to its shortest bond (to Mo)", "isotope": "17O", "quadrupole_coupling_size_MHz": 1.84, "highest_NQR_line_MHz": 0.502}, "O3": {"Vzz_1e21_V_per_m2": 2.99, "asymmetry": 0.41, "Vzz_axis": "at 15° to its shortest bond (to Mo)", "isotope": "17O", "quadrupole_coupling_size_MHz": 1.85, "highest_NQR_line_MHz": 0.538}, "O4": {"Vzz_1e21_V_per_m2": 3.07, "asymmetry": 0.62, "Vzz_axis": "towards a neighbouring Mo", "isotope": "17O", "quadrupole_coupling_size_MHz": 1.9, "highest_NQR_line_MHz": 0.536}, "O5": {"Vzz_1e21_V_per_m2": 2.63, "asymmetry": 0.52, "Vzz_axis": "towards a neighbouring Mo", "isotope": "17O", "quadrupole_coupling_size_MHz": 1.63, "highest_NQR_line_MHz": 0.466}, "O6": {"Vzz_1e21_V_per_m2": 5.6, "asymmetry": 0.31, "Vzz_axis": "at 18° to its shortest bond (to Mo)", "isotope": "17O", "quadrupole_coupling_size_MHz": 3.47, "highest_NQR_line_MHz": 1.02}, "O7": {"Vzz_1e21_V_per_m2": 2.3, "asymmetry": 0.73, "Vzz_axis": "towards a neighbouring Mo", "isotope": "17O", "quadrupole_coupling_size_MHz": 1.42, "highest_NQR_line_MHz": 0.394}, "O8": {"Vzz_1e21_V_per_m2": -2.33, "asymmetry": 0.84, "Vzz_axis": "at 75° to its shortest bond (to Mo)", "isotope": "17O", "quadrupole_coupling_size_MHz": 1.44, "highest_NQR_line_MHz": 0.392}, "O9": {"Vzz_1e21_V_per_m2": 2.34, "asymmetry": 0.85, "Vzz_axis": "towards a neighbouring Mo", "isotope": "17O", "quadrupole_coupling_size_MHz": 1.45, "highest_NQR_line_MHz": 0.393}, "O10": {"Vzz_1e21_V_per_m2": 2.72, "asymmetry": 0.43, "Vzz_axis": "towards a neighbouring Mo", "isotope": "17O", "quadrupole_coupling_size_MHz": 1.68, "highest_NQR_line_MHz": 0.489}, "O11": {"Vzz_1e21_V_per_m2": 4.77, "asymmetry": 0.74, "Vzz_axis": "at 86° to its shortest bond (to Mo)", "isotope": "17O", "quadrupole_coupling_size_MHz": 2.96, "highest_NQR_line_MHz": 0.817}, "O12": {"Vzz_1e21_V_per_m2": -4.44, "asymmetry": 0.37, "Vzz_axis": "at 83° to its shortest bond (to Mo)", "isotope": "17O", "quadrupole_coupling_size_MHz": 2.75, "highest_NQR_line_MHz": 0.804}, "O13": {"Vzz_1e21_V_per_m2": 2.42, "asymmetry": 0.72, "Vzz_axis": "at 14° to its shortest bond (to Mo)", "isotope": "17O", "quadrupole_coupling_size_MHz": 1.5, "highest_NQR_line_MHz": 0.415}, "O14": {"Vzz_1e21_V_per_m2": 2.75, "asymmetry": 0.34, "Vzz_axis": "at 89° to its shortest bond (to Mo)", "isotope": "17O", "quadrupole_coupling_size_MHz": 1.7, "highest_NQR_line_MHz": 0.501}, "O15": {"Vzz_1e21_V_per_m2": 2.32, "asymmetry": 0.67, "Vzz_axis": "at 14° to its shortest bond (to Mo)", "isotope": "17O", "quadrupole_coupling_size_MHz": 1.44, "highest_NQR_line_MHz": 0.402}}}, "structure": {"cell": {"a": 7.333, "b": 7.541, "c": 11.859, "alpha": 88.64, "beta": 83.11, "gamma": 84.77}, "sites": [["Nd", "2i", 0.1784, 0.0934, 0.223], ["Nd", "2i", 0.2616, 0.5944, 0.778], ["Mo", "2i", 0.0644, 0.7538, 0.4758], ["Mo", "2i", 0.2224, 0.5774, 0.1277], ["Mo", "2i", 0.2705, 0.0793, 0.8719], ["Mo", "2i", 0.4094, 0.3295, 0.4645], ["O", "2i", 0.0722, 0.4085, 0.1803], ["O", "2i", 0.0848, 0.7398, 0.6229], ["O", "2i", 0.1244, 0.9531, 0.4067], ["O", "2i", 0.1487, 0.9103, 0.8148], ["O", "2i", 0.1556, 0.7863, 0.1893], ["O", "2i", 0.1715, 0.2796, 0.5483], ["O", "2i", 0.2012, 0.1032, 0.0173], ["O", "2i", 0.2004, 0.5745, 0.4127], ["O", "2i", 0.2163, 0.6042, 0.9814], ["O", "2i", 0.232, 0.2881, 0.8051], ["O", "2i", 0.3787, 0.2409, 0.3323], ["O", "2i", 0.417, 0.5129, 0.5963], ["O", "2i", 0.4465, 0.5009, 0.1533], ["O", "2i", 0.453, 0.8295, 0.4776], ["O", "2i", 0.4949, -0.0052, 0.1508]], "relaxed_in": "r²SCAN", "starting_structure": "a measured one from the Crystallography Open Database"}, "ground_state": {"method": "r²SCAN", "program": "our DFT code", "energy_above_hull_meV_per_atom": 11, "magnetic_order_without_4f_moments": "none"}, "notes_on_the_results": {"notes": ["In 10²¹ V/m², Vzz comes out as −5.1 (asymmetry 0.89) at Nd1 and +17.1 (asymmetry 0.30) at Nd2. That isn't given as a value, since the 4f electrons are frozen as a round shell, which leaves out their own gradient.", "By Löwdin's projections, O11's p orbital along the axis of Vzz holds 1.53 electrons, and the two across it 1.63 each on average; O12's p orbital along the axis of Vzz holds 1.72 electrons, and the two across it 1.60 each on average; O6's p orbital along the axis of Vzz holds 1.52 electrons, and the two across it 1.68 each on average. These counts move charge from anions to cations, so they compare only between sites with like neighbours, and to about 0.03 electron. In our tests an imbalance of under 0.2 electron followed the gradient poorly.", "Where the asymmetry is near 1, Vzz's sign and axis say little.", "The remaining notes are on the crystal's structure and ground state.", "The crystal lies 11 meV per atom above another structure of this formula, a measured one (COD 1535931) in space group P-1 too but with its atoms arranged differently."]}, "run_times": {"this_property": ["Our DFT code, r²SCAN single point with electric field gradients (42 atoms, 75 k-points): 84 s on 16 vCPUs (Intel Xeon).", "Our DFT code, r²SCAN single point (42 atoms, 75 k-points): 38 s on 16 vCPUs (AMD EPYC).", "Together these used 33 vCPU-minutes."]}}